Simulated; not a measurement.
{"formula": "TbCo2Si2", "space_group": "I4/mmm", "property": "surface energy and work function", "of": {"face": "(0 0 1)", "termination": "half a plane of Tb, with Si at 1.27 Å beneath it as cut"}, "method": {"name": "r²SCAN on a slab", "program": "our DFT code", "known_error": "In our r²SCAN tests, work functions were 0.2 eV too low on average and up to 0.7 (37 faces of 16 crystals), and five elements' mean surface energies within 21% of measurement; compounds' are untested."}, "notes": ["The slab has no spin, so any moment that Co would take up at the face is left out.", "The surface stress is rough: in our test on one face of a metal, it went from 0.8 to 1.9 N/m with the mesh and the thickness.", "The cut leaves half of one plane on each side, and a face that ends in a whole plane can have very different values.", "The cut breaks 26.9 Tb–Co (3.11 Å), 26.9 Tb–Si (3.01 Å) and 6.7 Si–Si (2.53 Å) bonds per nm², for the two new faces together.", "The slab is bare and stoichiometric. A learned potential (PET-OMat) chose its cut and starting positions, from which r²SCAN relaxed it. A reconstruction may have been missed, and no other thickness was tried.", "The remaining notes are on the crystal's structure and ground state.", "Tb is calculated as trivalent, with its 4f electrons held in the core, so their moment and levels are left out. Its PAW file is pslibrary's, regenerated with an added f projector that was set by agreement with VASP."], "structure": {"cell": {"a": 3.855, "c": 9.74}, "sites": [["Tb", "2a", 0, 0, 0], ["Co", "4d", 0, 0.5, 0.25], ["Si", "4e", 0, 0, 0.3701]], "relaxed_in": "r²SCAN", "starting_structure": "a measured one from the Crystallography Open Database", "slab": {"atoms": 30, "thickness_A": 14.6, "surface_cell": {"a": 3.85, "b": 7.71, "gamma": 90.0}}}, "values": {"surface_energy_J_per_m2": 1.94, "work_function_eV": 2.69, "tensile_surface_stress_averaged_over_directions_N_per_m": 1.0, "outer_atoms_move_out_from_slab_middle_A": {"Tb": -0.34}}, "ground_state": {"method": "r²SCAN", "program": "our DFT code", "energy_above_hull_meV_per_atom": 0, "magnetic_order_without_4f_moments": "none"}, "notes_on_the_results": {"notes": ["Another cut of this face gives 1.83 J/m², as the mean of its two sides."]}, "run_times": {"this_property": ["The learned potential PET-OMat, first guess at the structure, which DFT may not use (5 atoms): 7 s on 4 vCPUs (Intel Xeon).", "The learned potential PET-OMat, screening and relaxations of candidate slabs, 3 runs (at most 112 atoms): from 32 s (1 face) to 2.2 min (13 faces) on 16 vCPUs (AMD EPYC), summing to 3.5 min.", "Our DFT code, r²SCAN relaxation in a fixed cell, 5 runs (cell with vacuum): from 20 s (15 atoms, 100 k-points, 5 steps) to 68 s (40 atoms, 40 k-points, 6 steps) on 16 vCPUs (AMD EPYC), summing to 3.4 min.", "Our DFT code, r²SCAN single point, 4 runs: from 34 s (5 atoms, 3,150 k-points) to 60 s (5 atoms, 2,835 k-points) on 4 vCPUs (AMD EPYC), summing to 3.0 min.", "Our DFT code, r²SCAN single point, 6 runs: from 25 s (10 atoms, 1,710 k-points) to 78 s (40 atoms, 90 k-points, cell with vacuum) on 16 vCPUs, summing to 4.7 min.", "Together these used 3.3 vCPU-hours.", "These runs were for 5 cuts of its faces together."]}}